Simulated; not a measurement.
{"formula": "Sr4Zn3Al", "space_group": "Pmm2", "property": "magnetic moments under pressure", "method": {"name": "r²SCAN, from cells of slightly less and more volume with the shape and atoms relaxed, at 0 K", "program": "dft", "known_error": "In our tests of r²SCAN on three strongly magnetic metals, the net moment's fall with pressure was within 12% of the measured one in two of them, but three times too small in YFe₂, and in 29 crystals whose d ln m/d ln V was 1 or more, another meta-GGA found no magnetic order in half, and typically differed by a factor of two in the rest."}, "caution": "The crystal's structure or ground state is in some doubt; see the notes after the results.", "structure": {"cell": {"a": 4.597, "b": 4.982, "c": 11.131}, "sites": [["Sr", "1a", 0, 0, 0], ["Sr", "1b", 0, 0.5, 0.4968], ["Sr", "1c", 0.5, 0, 0.2919], ["Sr", "1d", 0.5, 0.5, 0.7867], ["Zn", "1a", 0, 0, 0.6906], ["Zn", "1b", 0, 0.5, 0.1927], ["Zn", "1c", 0.5, 0, 0.5946], ["Al", "1d", 0.5, 0.5, 0.0966]], "relaxed_in": "r²SCAN", "starting_structure": "a calculated one from the Alexandria database"}, "values": {"log_moment_slope_with_log_volume": -1.43, "hydrostatic_bulk_modulus_GPa": 27.4}, "ground_state": {"method": "r²SCAN", "program": "dft", "energy_above_hull_meV_per_atom": 19, "magnetic_order": "ferromagnetic", "kind_of_order_is_decided_in_this_method": false}, "notes_on_the_results": {"notes": ["With 2% less and more volume (steps of 0.02 in ln V), and the shape and atoms relaxed, in the same magnetic order, the pressure changes by +0.57 and −0.53 GPa, which is a bulk modulus of 27.4 GPa. Each 1% of volume changes a by 0.24%, b by 0.32% and c by 0.44%.", "The integral of the spin density's size, which is 0.10 μB per atom, changes by +2.97% when squeezed and by −2.73% when stretched, so d ln m/d ln V is −1.43. The net moment changes by +0.024 and −0.022 μB per formula unit.", "The remaining notes are on the crystal's structure and ground state.", "DFT often gives a metal weak moments that the real one lacks, so this one's may not be real."]}, "run_times": {"this_property": ["r²SCAN relaxation in a fixed cell, 8 runs (8 atoms, 336 k-points, spin-polarised): from 29 s (1 step) to 79 s (4 steps) on 16 vCPUs (AMD EPYC), summing to 6.5 min."]}}